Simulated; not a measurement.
{"formula": "C12H10N2S6", "space_group": "P-1", "property": "relaxed structure and formation energy", "method": {"name": "r²SCAN+rVV10", "program": "dft", "known_error": "On molecular and organic crystals with hydrogen in our tests, none with a Hubbard U, it put 14 formation energies 0.1 eV per atom below their measured enthalpies, and made volumes 5% too small, on average. Its competing phases and elements may have used any of our builds. Put on one zero, their energies agreed within 0.13 meV per atom in nine of ten, but about one magnetic run in fifty ended in another state."}, "notes": ["The hull is built from a list of measured and predicted phases of these elements, in the same method. Most of those were relaxed by a learned potential and then loosely by DFT, which in a few left the potential's cell as it was.", "The formation energy leaves out zero-point energy, which matters with so much hydrogen.", "The cohesive energy is relative to free atoms, and not to free molecules.", "An organic compound can lie far above the hull and still keep, since its bonds change only over high barriers.", "The groups are judged by their atoms' distances, and leave out bonds to metals.", "A label such as C1 counts that element's sites, in the structure's order.", "The formation energy is relative to graphite, H₂ molecules, N₂ molecules and orthorhombic S₈.", "Our list of phases has no other structure of this formula, so none was compared."], "caution": "Some of these results are doubtful; see the notes after them.", "values": {"formation_energy_eV_per_atom": 0.143, "energy_above_hull_meV_per_atom": 314, "cohesive_energy_eV_per_atom": 4.65, "band_gap_eV": 0.67, "gap_is_direct": false, "least_direct_gap_eV": 0.74, "density_g_per_cm3": 1.64, "volume_Å3_per_atom": 12.68, "magnetic_order": "none", "covalent_groups_of_non_metals_per_formula_unit": {"C12H10N2S6": 1}, "dimensions_of_bonding": 0, "is_polar": false, "nearest_neighbours_Å": {"C–H": 1.09, "C–N": 1.16, "C–C": 1.35, "C–S": 1.73}, "neighbours": {"C1 and C11": "1 N at 1.16 Å and 1 C at 1.41 Å (N–C–C 178 to 179°)", "C2, C3, C5 and C6": "1 C at 1.35 to 1.36 Å and 2 S at 1.74 to 1.76 Å", "C4 and C8": "2 C at 1.37 to 1.41 Å (122 to 124° apart) and 1 S at 1.73 to 1.74 Å", "C7 and C10": "3 H at 1.09 Å and 1 C at 1.51 Å", "C9 and C12": "2 H at 1.09 Å (107 to 108° apart), 1 C at 1.51 Å and 1 S at 1.82 to 1.83 Å (C–C–S 113°)", "H1, H2, H3, H4, H5, H6, H7, H8, H9 and H10": "1 C at 1.09 Å", "N1 and N2": "1 C at 1.16 Å", "S1, S2, S3, S4, S5 and S6": "2 C at 1.73 to 1.83 Å (94 to 103° apart)"}, "lowest_mixture_of_other_formulas": [{"formula": "(NH4)2S5", "space_group": "P2_1/c", "share_of_atoms": 0.5, "formation_energy_eV_per_atom": -0.3, "structure_is_from": "the Materials Project"}, {"formula": "C", "share_of_atoms": 0.383}, {"formula": "CH4", "space_group": "I-43m", "share_of_atoms": 0.083, "formation_energy_eV_per_atom": -0.258, "structure_is_from": "the Materials Project"}, {"formula": "S", "share_of_atoms": 0.033}], "energy_above_that_mixture_meV_per_atom": 314}, "structure": {"cell": {"a": 7.684, "b": 8.734, "c": 12.371, "alpha": 75.74, "beta": 77.55, "gamma": 73.1}, "sites": [["C", "2i", 0.0034, 0.0568, 0.2488], ["C", "2i", 0.0101, 0.6855, 0.4129], ["C", "2i", 0.0119, 0.4354, 0.7544], ["C", "2i", 0.0599, 0.8622, 0.6597], ["C", "2i", 0.0651, 0.7381, 0.491], ["C", "2i", 0.189, 0.3692, 0.7123], ["C", "2i", 0.2396, 0.6863, 0.0071], ["C", "2i", 0.242, 0.7987, 0.623], ["C", "2i", 0.2629, 0.508, 0.0625], ["C", "2i", 0.3342, 0.0917, 0.9138], ["C", "2i", 0.3825, 0.8028, 0.678], ["C", "2i", 0.4706, 0.1599, 0.8203], ["H", "2i", 0.1423, 0.7232, 0.9475], ["H", "2i", 0.189, 0.7653, 0.0689], ["H", "2i", 0.2071, 0.1014, 0.8838], ["H", "2i", 0.307, 0.4303, -0.0005], ["H", "2i", 0.2987, 0.1546, 0.9847], ["H", "2i", 0.3628, 0.4648, 0.1211], ["H", "2i", 0.3714, 0.7065, 0.9604], ["H", "2i", 0.3936, 0.9627, 0.9447], ["H", "2i", 0.4043, 0.8425, 0.1501], ["H", "2i", 0.5122, 0.0922, 0.7517], ["N", "2i", 0.0578, 0.9884, 0.1743], ["N", "2i", 0.4955, 0.8046, 0.726], ["S", "2i", 0.0478, 0.4587, 0.1358], ["S", "2i", 0.1005, 0.1582, 0.4112], ["S", "2i", 0.16, 0.5754, 0.3146], ["S", "2i", 0.2238, 0.2803, 0.5939], ["S", "2i", 0.297, 0.7069, 0.5058], ["S", "2i", 0.3821, 0.376, 0.7609]], "relaxed_in": "r²SCAN+rVV10", "before_relaxation": {"source": "a measured one from the Crystallography Open Database", "space_group": "P-1", "cell": {"a": 7.836, "b": 8.978, "c": 12.618, "alpha": 76.48, "beta": 77.59, "gamma": 73.2}, "sites": [["C", "2i", 0.0027, 0.0615, 0.2529], ["C", "2i", 0.0078, 0.6834, 0.4147], ["C", "2i", 0.0098, 0.4332, 0.7515], ["C", "2i", 0.0593, 0.8581, 0.6557], ["C", "2i", 0.0603, 0.7358, 0.491], ["C", "2i", 0.1826, 0.3676, 0.7117], ["C", "2i", 0.2308, 0.6859, 0.0143], ["C", "2i", 0.2353, 0.7956, 0.6196], ["C", "2i", 0.258, 0.515, 0.0671], ["C", "2i", 0.3372, 0.0949, 0.9029], ["C", "2i", 0.3781, 0.8004, 0.6718], ["C", "2i", 0.4634, 0.1669, 0.8118], ["H", "2i", 0.1425, 0.7134, 0.9662], ["H", "2i", 0.1895, 0.7499, 0.0705], ["H", "2i", 0.2231, 0.1141, 0.879], ["H", "2i", 0.3115, 0.4511, 0.0104], ["H", "2i", 0.3199, 0.1416, 0.9667], ["H", "2i", 0.3429, 0.4899, 0.1183], ["H", "2i", 0.343, 0.7042, 0.9725], ["H", "2i", 0.3878, 0.9829, 0.9211], ["H", "2i", 0.4252, 0.8457, 0.1615], ["H", "2i", 0.4922, 0.11, 0.7511], ["N", "2i", 0.0549, 0.9973, 0.1806], ["N", "2i", 0.4901, 0.8032, 0.7149], ["S", "2i", 0.0526, 0.4615, 0.1404], ["S", "2i", 0.1004, 0.1607, 0.4128], ["S", "2i", 0.1571, 0.5734, 0.3198], ["S", "2i", 0.2212, 0.2838, 0.5934], ["S", "2i", 0.2883, 0.704, 0.5052], ["S", "2i", 0.3719, 0.3737, 0.7614]]}}, "measured": ["Measured at an unlisted temperature: a = 7.836 Å, b = 8.978 Å, c = 12.618 Å, α = 76.48°, β = 77.59° and γ = 73.20° (Hou and Li, Acta Crystallographica E, 2011; COD 2230999). The relaxed volume is 6.8% smaller. In the measured cell, the relaxed fractional coordinates put every atom but H within 0.16 Å of its measured place, and every H within 0.32 Å. A measured place of H is often rough, above all where it was found with X-rays, which hardly see H and put it too near the atom that it is bonded to. One C atom's nearest N in the measured crystal lies at 1.13 Å, and in the relaxed one those two lie 1.16 Å apart. Either the calculation or the measurement may be at fault, since published coordinates are often much less sure than the cell."], "notes_on_the_results": {"notes": ["DFT reaches this structure both by itself and after a learned potential has taken the relaxation's first steps. No distortion of lower symmetry was looked for, except any that an order of spins or orbitals brings, so the crystal may be unstable against one.", "With a gap as narrow as this crystal's, r²SCAN+rVV10 can put the wrong valley lowest, as it does in Ge.", "Its volume ends 7% smaller than in the measured structure from which it began. The calculation leaves out thermal and zero-point expansion.", "The strongest bonds, judged by their lengths, form separate C₁₂H₁₀N₂S₆ groups, and the shortest contact between those is H–H at 2.25 Å. Between atoms other than H it is N–S at 3.27 Å.", "No moments survive from a start with parallel spins.", "The band gap is indirect, from Γ to a point near k = (0.27, 0.5, −0.21). The least direct gap lies at Γ. Here k is in the reciprocal axes of the conventional cell.", "In our tests on crystals of molecules, so narrow a gap in r²SCAN+rVV10 was typically 25 to 40% narrower than HSE06's, which may itself be too narrow."]}, "run_times": {"relaxation_and_ground_state": ["The learned potential PET-MAD, first guess at the structure, which DFT may not use (60 atoms): 28 s on 4 vCPUs (Intel Xeon).", "r²SCAN+rVV10 single point, 2 runs (60 atoms, spin-polarised): 18 s (12 k-points) and 18 s (18 k-points) on 16 vCPUs (AMD EPYC).", "r²SCAN+rVV10 relaxation, 4 runs (60 atoms): from 18 s (18 k-points, 10 steps) to 57 s (24 k-points, 14 steps) on 16 vCPUs (AMD EPYC), summing to 2.0 min.", "r²SCAN+rVV10 single point with band energies, 2 runs (60 atoms, 32 k-points): 21 s (bands at 22 k-points) and 42 s (bands at 77 k-points) on 16 vCPUs (AMD EPYC).", "Together these used 61 vCPU-minutes."]}}